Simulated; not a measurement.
{"formula": "LiAc2RuO6", "space_group": "C2/m", "property": "orbital make-up of the electronic states", "method": {"name": "r²SCAN, with Löwdin's projections of the states", "program": "our DFT code", "known_error": "In our tests on 61 crystals, our DFT code and VASP agreed within 0.05 eV on a centre and 1 point on a share nine times in ten, but another choice of orbitals often changes a share by 10 to 60% of itself, and typically moves a centre by 0.1 eV, or by 0.3 for an early metal's d and 0.7 for a metal's p."}, "notes": ["Our DFT code projects the states on free atoms' orbitals, made orthogonal by Löwdin's method, and our own script averages over energy, so counts and shares are approximate.", "A shell's centre is the mean energy of the middle 80% of its filled states, over all its element's atoms, and its marks are the means around their 10% and 90% points. Its count includes its share of the bonds, so a formally empty shell has one too.", "What a shell has below the lowest energy that is counted, as in the 2s bands of N, O and F, is left out, so its count can be short.", "Energies are from the valence-band top, and states are counted down to −12 eV. A shell may have gaps between its marks, so its centre is a mean and needn't be a level. Weight in a distant band can pull a mark far out, and the centre too.", "The shares of the highest filled and the lowest empty state are means over any states that are degenerate with them. Those within 0.3 eV can differ, since a flatter band nearby can outweigh that state.", "The rest of the states lies in shells that aren't named, such as most elements' outer s, or in no orbital, as between the atoms. Most metals' empty p shells aren't projected on, so their neighbours' counts and shares take in part of that weight.", "The d shell of Ac is wide enough to take in part of the neighbours' states, so its weight in the filled states can be too high.", "The f shell of Ac is empty in the free atom, so its count is mixed in from other states, and its weight in the filled states depends much on the projection.", "The values leave out spin–orbit coupling.", "The remaining notes are on the crystal's structure and ground state.", "The magnetic orders were compared without spin–orbit coupling, which is strong on Ru, and can change which is lowest.", "r²SCAN can choose the wrong magnetic order, or give one to a crystal that really has none."], "caution": "The crystal's structure or ground state is in some doubt; see the notes after the results.", "values": {"filled_shells": {"Ac 6d": {"electrons_per_atom": 1.0, "centre_eV": -3.14, "lower_mark_eV": -5.4, "upper_mark_eV": -1.1}, "Ac 5f": {"electrons_per_atom": 0.4, "centre_eV": -2.73, "lower_mark_eV": -5.0, "upper_mark_eV": -1.1}, "Ru 4d": {"electrons_per_atom": 5.5, "centre_eV": -4.2, "lower_mark_eV": -5.8, "upper_mark_eV": -0.3}, "O 2p": {"electrons_per_atom": 4.8, "centre_eV": -2.62, "lower_mark_eV": -5.1, "upper_mark_eV": -1.0}}, "shares_within_0.3_eV_of_the_valence_band_top_percent": {"O 2p": 53, "Ru 4d": 38, "Ac 6d": 4, "Ac 5f": 2, "the rest": 3}, "shares_within_0.3_eV_of_the_conduction_band_bottom_percent": {"Ru 4d": 63, "O 2p": 28, "Ac 6d": 5, "Ac 5f": 2, "the rest": 3}, "shares_of_the_highest_filled_state_percent": {"O 2p": 53, "Ru 4d": 41, "Ac 6d": 3, "Ac 5f": 2, "the rest": 2}, "shares_of_the_lowest_empty_state_percent": {"Ru 4d": 65, "O 2p": 23, "Ac 6d": 7, "Ac 5f": 2, "the rest": 3}}, "structure": {"cell": {"a": 9.756, "b": 5.602, "c": 5.689, "beta": 125.55}, "sites": [["Li", "2a", 0, 0, 0], ["Ac", "4i", 0.2506, 0, 0.7481], ["Ru", "2d", 0, 0.5, 0.5], ["O", "4i", 0.2582, 0, 0.201], ["O", "8j", 0.0303, 0.2565, 0.2896]], "relaxed_in": "r²SCAN", "starting_structure": "a calculated one from the Alexandria database"}, "ground_state": {"method": "r²SCAN", "program": "our DFT code", "energy_above_hull_meV_per_atom": 0, "magnetic_order": "antiferromagnetic"}, "notes_on_the_results": {"notes": ["The remaining notes are on the crystal's structure and ground state.", "Without a U, the gap in r²SCAN of a compound with moments on an open d shell can be several times too narrow."]}, "run_times": {"this_property": ["Our DFT code, r²SCAN single point with density of states (20 atoms, 100 k-points, 700-point k-mesh for the density of states, spin-polarised): 2.8 min on 16 vCPUs (Intel Xeon)."]}}